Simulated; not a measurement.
{"formula": "Cu12Ga3Ge", "space_group": "P4/mmm", "property": "plasma frequency and Fermi velocity", "method": {"name": "r²SCAN", "program": "The DFT code and BoltzTraP2 26.3.1", "known_error": "In our tests on 28 metals, its plasma frequencies missed the measured ones by 13% in the median and were mostly too high, most of all in the magnets Fe and FeSn, at 1.7 and 2.6 times the measured."}, "notes": ["BoltzTraP2 interpolated the bands from 12610 irreducible k-points. The sums over the Fermi surface are at 300 K, without spin–orbit coupling. The plasma frequency is Drude's, unscreened. All electrons are taken to have one mean free path λ, which isn't calculated. Correlations that make electrons heavier are left out."], "structure": {"cell": {"a": 3.655, "c": 14.604}, "sites": [["Cu", "1a", 0, 0, 0], ["Cu", "1b", 0, 0, 0.5], ["Cu", "2g", 0, 0, 0.2501], ["Cu", "4i", 0, 0.5, 0.1248], ["Cu", "4i", 0, 0.5, 0.3746], ["Ga", "1c", 0.5, 0.5, 0], ["Ga", "2h", 0.5, 0.5, 0.2493], ["Ge", "1d", 0.5, 0.5, 0.5]], "relaxed_in": "r²SCAN", "starting_structure": "a calculated one from the Alexandria database"}, "values": {"plasma_frequency_eV": 7.84, "rms_fermi_velocity_1e5_m_per_s": 10.0, "resistivity_times_mean_free_path_1e-16_ohm_m2": 8.28, "lowest_plasma_frequency_eV": 7.48, "highest_plasma_frequency_eV": 8.02, "resistivity_times_mean_free_path_along_best_axis_1e-16_ohm_m2": 7.84, "resistivity_times_mean_free_path_along_worst_axis_1e-16_ohm_m2": 9.3}, "ground_state": {"method": "r²SCAN", "program": "dft", "energy_above_hull_meV_per_atom": 20, "magnetic_order": "none"}, "notes_on_the_results": {"notes": ["The plasma frequency is 8.02 eV in the ab plane and 7.48 along c, with a root mean square of 7.84. On their own k-mesh, these sums have 0.29 states per eV and atom at the Fermi level.", "The resistivity times λ is 7.84 × 10⁻¹⁶ Ω m² in the ab plane and 9.30 along c, with a harmonic mean of 8.28."]}, "run_times": {"this_property": ["r²SCAN single point with band energies, 43 runs (16 atoms, 256 k-points): from 11 s (bands at 56 k-points) to 1.7 min (bands at 601 k-points) on 16 vCPUs (Intel Xeon), summing to 40 min.", "BoltzTraP2, band interpolation and Boltzmann transport, 5 runs (16 atoms, 8 bands): from 14 s (56 irreducible k-points) to 43 s (1,710 irreducible k-points) on 4 vCPUs (AMD EPYC), summing to 1.9 min.", "BoltzTraP2, band interpolation and Boltzmann transport, 2 runs (16 atoms, 8 bands): 2.3 min (4,732 irreducible k-points) and 14 min (12,610 irreducible k-points) on 32 vCPUs (AMD EPYC).", "Together these used 20 vCPU-hours."]}}